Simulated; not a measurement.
{"formula": "Mg2Sn2As3P", "space_group": "C2", "property": "point defect", "of": {"defect": "As vacancy", "site": ["As", "2a", 0, 0.2578, 0]}, "method": {"name": "DD-RSH-CAM supercell at one k-point, with the atoms held where r²SCAN+rVV10 left them after a search in PBEsol, and corrected for its size", "program": "VASP 6.6.1, with our DFT code for the band gap and the permittivities, and pydefect 0.10.1 for the correction", "known_error": "Seven anion vacancies' levels were 0.2 eV from measured ones on average."}, "notes": ["Charges from +3 to −1 were calculated, in a supercell of 48 atoms whose images lie 11.2 Å apart. There, at one mean-value k-point, away from Γ, VASP relaxed 13 defect structures with PBEsol, and then, with r²SCAN+rVV10, the best at each charge that the defect held. A relaxation stops, often at its first step in the second functional, once it is predicted to gain under 4 meV more in the first or 8 meV in the second, and that gain is counted. One that runs out of steps may have up to 50 meV left. The size correction (after Kumagai and Oba) uses a static permittivity of 11.3 to 12.2 by axis. Of two sites it is on the one that is lowest at a charge of +3, by 0.00 eV in PBEsol. Its other charges were started only there, and on another site its levels may differ.", "The remaining notes are on the crystal's structure and ground state.", "The gap in r²SCAN+rVV10 is typically 20 to 30% too narrow, by our tests."], "structure": {"cell": {"a": 13.186, "b": 6.044, "c": 6.004, "beta": 116.86}, "sites": [["Mg", "4c", 0.121, 0, 0.8629], ["Sn", "4c", 0.1242, 0.5105, 0.3777], ["As", "2a", 0, 0.2578, 0], ["As", "4c", 0.2502, 0.2579, 0.7533], ["P", "2b", 0, 0.7493, 0.5]], "relaxed_in": "r²SCAN+rVV10", "starting_structure": "a calculated one from the Open Quantum Materials Database"}, "values": {"host_band_gap_eV": 1.64, "stable_charges": [1, 0, -1], "transition_levels": [{"charges": "+1/0", "above_valence_band_eV": 0.71, "below_conduction_band_eV": 0.93}, {"charges": "0/-1", "above_valence_band_eV": 0.97, "below_conduction_band_eV": 0.68}]}, "ground_state": {"method": "r²SCAN+rVV10", "program": "our DFT code", "energy_above_hull_meV_per_atom": 2, "magnetic_order": "none"}, "notes_on_the_results": {"notes": ["VASP then ran DD-RSH-CAM on three of the defect's structures and on the perfect cell, with the atoms held. Those are the states that were stable in r²SCAN or might become so, and the hybrid hasn't tested any other charge. The valence-band top is the perfect cell's highest level, moved by r²SCAN's step from its k-point to the true top, and the gap of 1.6 eV is DD-RSH-CAM's by our DFT code. These values leave out spin–orbit coupling, which narrows the ground state's gap by 0.05 eV. DD-RSH-CAM's share of exact exchange falls from 100% at short range to 11% at long range, which is the inverse of the crystal's electronic permittivity, and is half way between at 0.4 Å.", "As the Fermi level rises through the gap, the defect's charge goes from +1 to 0, then −1. (+1/0) lies 0.71 eV above the valence-band top and 0.93 eV below the conduction-band bottom. (0/−1) lies 0.97 eV above the valence-band top and 0.68 eV below the conduction-band bottom.", "Counting from the valence-band top, the study from r²SCAN+rVV10's energies, in HSE06's gap of 1.5 eV, has (+1/0) at 0.52 eV; (0/−1) at 0.78 eV. That puts (+1/0) 0.96 eV and (0/−1) 0.71 eV below HSE06's conduction-band bottom.", "At a charge of +1, its 2 nearest Mg (at first 2.61 Å away) move about 0.3 Å outwards, and its 2 nearest Sn (at first 2.61 Å away) move about 0.3 Å inwards. At a charge of 0, with one unpaired electron and 69% of the atoms' spin on two Sn and two As, its 2 nearest Mg (at first 2.61 Å away) move about 0.05 Å outwards, and its 2 nearest Sn (at first 2.61 Å away) move about 0.3 Å inwards. At a charge of −1, its 2 nearest Mg (at first 2.61 Å away) move about 0.25 Å inwards, and its 2 nearest Sn (at first 2.61 Å away) move about 0.35 Å inwards."]}, "run_times": {"this_property": ["Our DFT code, r²SCAN DFPT permittivity and Born charges with their ground state (8 atoms, 120 k-points, 8×8×8 k-mesh for the density and further k-points of its own for the field's response): 5.4 min on 16 vCPUs (Intel Xeon).", "Our DFT code, RPA@r²SCAN dielectric matrix at one q-point with its ground state (8 atoms, 4 k-points, 890 empty bands, 150 eV screening cutoff): 21 s on 16 vCPUs (AMD EPYC).", "Our DFT code, DD-RSH-CAM single point (8 atoms, 75 k-points): 1.8 min on 16 vCPUs (AMD EPYC).", "Our DFT code, DD-RSH-CAM's screened stand-in single point with band energies (8 atoms, 75 k-points, bands at 3 k-points): 2.5 min on 16 vCPUs (AMD EPYC).", "Our DFT code, r²SCAN single point, 2 runs (8 atoms): 10 s (50 k-points) and 17 s (200 k-points) on 4 vCPUs (AMD EPYC).", "Our DFT code, r²SCAN single point with band energies, 3 runs (8 atoms): from 8 s (50 k-points, bands at 5 k-points) to 20 s (50 k-points, bands at 106 k-points) on 4 vCPUs (AMD EPYC), summing to 47 s.", "Our DFT code, HSE06 single point with band energies (8 atoms, 75 k-points, bands at 3 k-points): 2.0 min on 16 vCPUs (AMD EPYC).", "Our DFT code, r²SCAN DFPT Γ-point phonons, permittivity and Born charges with their ground state (8 atoms, 120 k-points, 8×8×8 k-mesh for the density and further k-points of its own for the field's response): 2.8 min on 16 vCPUs (AMD EPYC).", "pydefect, finite-size charge corrections, 14 runs: 2 to 4 s each on 4 vCPUs (AMD EPYC), summing to 33 s.", "Its runs, timed or not, include those on the perfect crystal, and the semilocal search for the defect's structures."]}}